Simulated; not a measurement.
{"formula": "SrCN2", "space_group": "R-3m", "property": "point defect", "of": {"defect": "N vacancy"}, "method": {"name": "HSE06 supercell at one k-point, with the atoms held where r²SCAN left them after a search in PBEsol, and corrected for its size", "program": "VASP 6.6.1, with our DFT code for the band gap and the permittivities, and pydefect 0.10.1 for the correction", "known_error": "Seven anion vacancies' levels were 0.5 eV from measured ones on average."}, "notes": ["Charges from +3 to −1 were calculated, in a supercell of 48 atoms whose images lie 9.7 Å apart. There, at one mean-value k-point, away from Γ, VASP relaxed nine defect structures with PBEsol, and then, with r²SCAN, the best at each charge that the defect held. A relaxation stops, often at its first step in the second functional, once it is predicted to gain under 4 meV more in the first or 8 meV in the second, and that gain is counted. One that runs out of steps may have up to 50 meV left. The size correction (after Kumagai and Oba) uses a static permittivity of 6.2 to 9.5 by axis.", "The remaining notes are on the crystal's structure and ground state.", "The gap in r²SCAN is typically 20 to 30% too narrow, by our tests."], "caution": "Some of these results are doubtful; see the notes after them.", "values": {"host_band_gap_eV": 4.38, "stable_charges": [1, 0], "transition_levels": [{"charges": "+1/0", "above_valence_band_eV": 3.79, "below_conduction_band_eV": 0.59}]}, "structure": {"cell": {"a": 3.973, "c": 15.095}, "sites": [["Sr", "3a", 0, 0, 0], ["C", "3b", 0, 0, 0.5], ["N", "6c", 0, 0, 0.4185]], "relaxed_in": "r²SCAN", "starting_structure": "a measured one from the Crystallography Open Database"}, "ground_state": {"method": "r²SCAN", "program": "our DFT code", "energy_above_hull_meV_per_atom": 0, "magnetic_order": "none"}, "notes_on_the_results": {"notes": ["VASP then ran HSE06 on three of the defect's structures and on the perfect cell, with the atoms held. Those are the states that were stable in r²SCAN or might become so, and the hybrid hasn't tested any other charge. The valence-band top is the perfect cell's highest level, moved by r²SCAN's step from its k-point to the true top, and the gap of 4.4 eV is HSE06's by our DFT code.", "As the Fermi level rises through the gap, the defect's charge goes from +1 to 0. (+1/0) lies 3.79 eV above the valence-band top and 0.59 eV below the conduction-band bottom. No negative state was found to be stable in the gap (though the crossing (0/−1) lies only 0.08 eV inside the conduction band).", "Counting from the valence-band top, the study from r²SCAN's energies, in the same gap, has (+1/0) at 3.57 eV; (0/−1) at 4.26 eV.", "At a charge of +1, its nearest C (at first 1.23 Å away) moves about 0.4 Å inwards. At a charge of 0, with one unpaired electron and 66% of the atoms' spin on one N and one C, its nearest C (at first 1.23 Å away) moves about 0.2 Å inwards.", "HSE06 often makes so wide a gap too narrow, by a few tenths of an eV or, in the widest, by over 2 eV, so levels may lie further from one edge or both than is given, and one just inside the true gap may be missed.", "Another form of this crystal is 1 meV per atom lower, so this one may be unstable to a distortion that this supercell can't hold."]}, "run_times": {"this_property": ["Our DFT code, r²SCAN single point (4 atoms, 196 k-points): 4 s on 4 vCPUs (AMD EPYC).", "Our DFT code, HSE06 single point with band energies (4 atoms, 108 k-points, bands at 2 k-points): 7 s on 16 vCPUs (AMD EPYC).", "Our DFT code, r²SCAN single point with band energies (4 atoms, 320 k-points, bands at 4 k-points): 6 s on 4 vCPUs (AMD EPYC).", "Our DFT code, r²SCAN DFPT Γ-point phonons, permittivity and Born charges with their ground state (4 atoms, 196 k-points, further k-points of its own for the field's response): 16 s on 4 vCPUs (AMD EPYC).", "pydefect, finite-size charge corrections, 10 runs: 2 to 4 s each on 4 vCPUs, summing to 22 s.", "Its runs, timed or not, include those on the perfect crystal, and the semilocal search for the defect's structures."]}}